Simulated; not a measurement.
{"formula": "K4BiIn3O8", "space_group": "R-3m", "property": "spin–orbit splittings at the band edges", "method": {"name": "r²SCAN with spin–orbit coupling", "program": "dft", "known_error": "In our tests on 11 semiconductors with no atom heavier than tellurium, r²SCAN's split-off energies were typically 5% under the measured ones (in Carrier and Wei, arXiv:cond-mat/0403409), while its gaps are usually too narrow, and its spin splittings have had only one test against measurement (Sakano et al., arXiv:1205.3005)."}, "notes": ["The bands, and so the gap, were made self-consistent with spin–orbit coupling, with no atom moved.", "The crystal has an inversion, which with time reversal keeps every level twofold, so no band's spins are split.", "Coordinates of k are in the reciprocal axes of the conventional cell.", "The remaining notes are on the crystal's structure and ground state.", "The gap of an oxide of Zn, Cd, In or tetravalent Sn in r²SCAN is often half the real one."], "structure": {"cell": {"a": 6.778, "c": 18.389}, "sites": [["K", "3a", 0, 0, 0], ["K", "9e", 0.5, 0, 0], ["Bi", "3b", 0, 0, 0.5], ["In", "9d", 0.5, 0, 0.5], ["O", "6c", 0, 0, 0.2287], ["O", "18h", 0.158, 0.842, 0.1035]], "relaxed_in": "r²SCAN", "starting_structure": "a calculated one from the Alexandria database"}, "values": {"r²SCAN_gap_without_the_coupling_eV": 1.95, "r²SCAN_gap_with_the_coupling_eV": 1.93, "valence_top_at": "zone-boundary point k = (0.5, 0, 0.5)", "conduction_bottom_at": "Γ", "valence_spin_splitting_meV": 0, "valence_spin_splitting_coefficient_α_eV_Å": 0, "conduction_spin_splitting_meV": 0, "conduction_spin_splitting_coefficient_α_eV_Å": 0}, "ground_state": {"method": "r²SCAN", "program": "dft", "energy_above_hull_meV_per_atom": 48, "magnetic_order": "none"}, "notes_on_the_results": {"notes": ["Without the coupling, neither edge is a threefold level that lies clear of the other bands, so no split-off energy is given."]}, "run_times": {"this_property": ["r²SCAN+SOC single point with band energies (16 atoms, 50 k-points, with a search for the band edges over many further k-points): 22 s on 16 vCPUs (Intel Xeon)."]}}